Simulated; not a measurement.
{"formula": "LaAg8Se6", "space_group": "R-3", "property": "plasma frequency and Fermi velocity", "method": {"name": "r²SCAN", "program": "The DFT code and BoltzTraP2 26.3.1", "known_error": "In our tests on 28 metals, its plasma frequencies missed the measured ones by 13% in the median and were mostly too high, most of all in the magnets Fe and FeSn, at 1.7 and 2.6 times the measured."}, "notes": ["BoltzTraP2 interpolated the bands from 294 irreducible k-points. The sums over the Fermi surface are at 300 K, without spin–orbit coupling. The plasma frequency is Drude's, unscreened. All electrons are taken to have one mean free path λ, which isn't calculated. Correlations that make electrons heavier are left out."], "caution": "The crystal's structure or ground state is in some doubt; see the notes after the results.", "values": {"plasma_frequency_eV": 1.63, "rms_fermi_velocity_1e5_m_per_s": 2.27, "resistivity_times_mean_free_path_1e-16_ohm_m2": 44.2, "lowest_plasma_frequency_eV": 1.62, "highest_plasma_frequency_eV": 1.63, "resistivity_times_mean_free_path_along_best_axis_1e-16_ohm_m2": 43.7, "resistivity_times_mean_free_path_along_worst_axis_1e-16_ohm_m2": 44.5}, "structure": {"cell": {"a": 7.633, "c": 21.591}, "sites": [["Ag", "6c", 0, 0, 0.2332], ["Ag", "18f", 0.013, 0.293, 0.1329], ["La", "3a", 0, 0, 0], ["Se", "18f", 0.0013, 0.3247, 0.5924]], "relaxed_in": "r²SCAN", "starting_structure": "a calculated one from the Alexandria database"}, "ground_state": {"method": "r²SCAN", "program": "dft", "energy_above_hull_meV_per_atom": 78, "magnetic_order": "none"}, "notes_on_the_results": {"notes": ["The plasma frequency is 1.63 eV in the ab plane and 1.62 along c, with a root mean square of 1.63. On their own k-mesh, these sums have 0.48 states per eV and atom at the Fermi level.", "The resistivity times λ is 44.5 × 10⁻¹⁶ Ω m² in the ab plane and 43.7 along c, with a harmonic mean of 44.2.", "The remaining notes are on the crystal's structure and ground state.", "Started from a learned potential's guess instead, DFT relaxes the crystal into another form, with space group R-3 and 22.51 Å³ per atom, which is 26 meV per atom lower, and which the energy above the hull doesn't count.", "The ground state's Fermi level lies about 0.3 eV below a gap of about 0.8 eV, with 1 hole between them for every 15 atoms."]}, "run_times": {"this_property": ["r²SCAN single point with band energies, 5 runs (15 atoms, 5×5×5 k-mesh): from 17 s (bands at 40 k-points) to 54 s (bands at 320 k-points) on 16 vCPUs (Intel Xeon), summing to 3.0 min.", "BoltzTraP2, band interpolation and Boltzmann transport, 3 runs (15 atoms, 5 bands): from 2 s (40 irreducible k-points) to 2 s (294 irreducible k-points) on 4 vCPUs (AMD EPYC), summing to 6 s.", "Together these used 48 vCPU-minutes."]}}